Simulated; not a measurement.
{"formula": "CuNiS2", "space_group": "Cmc2_1", "property": "surface energy and work function", "of": {"face": "(0 2 1)", "terminations": ["half a plane of S, with Cu at 0.84 Å beneath it as cut", "half a plane of S, with NiS at 0.77 Å beneath it as cut"]}, "method": {"name": "r²SCAN on a slab", "program": "dft", "known_error": "In our r²SCAN tests on four faces of Fe and Ni, work functions were 0.25 to 1.0 eV too low, and Fe's mean surface energy matched measurement; other magnets' are untested."}, "notes": ["The slab was started in the crystal's magnetic order, and no other was tried at the face.", "The surface stress is rough: in our test on one face of a metal, it went from 0.8 to 1.9 N/m with the mesh and the thickness.", "The moments are sizes, for each element's outermost atoms, however deep those lie. Each is within a sphere whose radius is about 0.4 of its atom's shortest bond, so a change in that bond at the face changes the value by that alone.", "The cut leaves half of one plane on each side, and a face that ends in a whole plane can have very different values.", "The slab's two sides differ, so its energy and stress are their means, and any pair of numbers is in the order of the terminations.", "The slab is bare and stoichiometric. A learned potential (PET-OMat) chose its cut and starting positions, from which r²SCAN relaxed it, with its middle held. A reconstruction may have been missed, and no other thickness was tried."], "caution": "Some of these results are doubtful; see the notes after them.", "structure": {"cell": {"a": 3.335, "b": 13.653, "c": 5.743}, "sites": [["Cu", "4a", 0, 0.0724, 0], ["Ni", "4a", 0, 0.3342, 0.0535], ["S", "4a", 0, 0.0813, 0.3833], ["S", "4a", 0, 0.2055, 0.7923]], "relaxed_in": "r²SCAN", "starting_structure": "a calculated one from the Alexandria database", "slab": {"atoms": 96, "thickness_A": 13.2, "surface_cell": {"a": 9.07, "b": 13.34, "gamma": 79.5}}}, "values": {"mean_surface_energy_J_per_m2": 0.63, "work_function_eV": [5.7, 5.54], "mean_tensile_surface_stress_averaged_over_directions_N_per_m": 0.6, "outer_atoms_move_out_from_slab_middle_A": [{"S": -0.14}, {"S": -0.54}], "moment_within_spheres_of_topmost_atoms_μB": [{"Ni": 0.55}, {"Ni": 0.01}], "their_moment_within_spheres_in_the_crystal_μB": [{"Ni": 0.46}, {"Ni": 0.46}]}, "ground_state": {"method": "r²SCAN", "program": "dft", "energy_above_hull_meV_per_atom": 20, "magnetic_order": "antiferromagnetic"}, "notes_on_the_results": {"notes": ["Relaxing forms new Cu–S bonds of 2.21 Å in place of severed ones.", "It moves S atoms by up to 1.7 Å, so the values are of a face that has rearranged, and may no longer end as it was cut.", "The cut breaks 6.7 Cu–S (2.20 Å) and 6.7 Ni–S (2.25 to 2.31 Å) bonds per nm², for the two new faces together.", "Another cut of this face gives 0.55 J/m², as the mean of its two sides.", "The remaining notes are on the crystal's structure and ground state.", "DFT often gives a metal weak moments that the real one lacks, so this one's may not be real.", "The ground state's bands, in r²SCAN, touch or overlap only slightly, and that functional can close a real gap."]}, "run_times": {"this_property": ["The learned potential PET-OMat, first guess at the structure, which DFT may not use (16 atoms): 12 s on 4 vCPUs (AMD EPYC).", "The learned potential PET-OMat, screening and relaxations of candidate slabs, 4 runs: from 1.8 min (at most 114 atoms, 1 face) to 5.4 min (at most 96 atoms, 13 faces) on 16 vCPUs (AMD EPYC), summing to 12 min.", "r²SCAN relaxation in a fixed cell, 5 runs (spin-polarised, cell with vacuum): from 3.3 min (32 atoms, 42 k-points, 10 steps) to 20 min (64 atoms, 18 k-points, 6 steps) on 16 vCPUs (Intel Xeon), summing to 51 min.", "r²SCAN single point, 8 runs: from 29 s (32 atoms, 90 k-points, cell with vacuum) to 9.5 min (64 atoms, 36 k-points, spin-polarised, cell with vacuum) on 16 vCPUs, summing to 23 min.", "r²SCAN single point (96 atoms, 30 k-points, spin-polarised, cell with vacuum): 15 min on 32 vCPUs (Intel Xeon).", "Together these used 31 vCPU-hours.", "These runs were for 4 cuts of its faces together."]}}